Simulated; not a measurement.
{"formula": "Mn4Nb2O9", "space_group": "P-3c1", "property": "band gap", "method": {"name": "HSE06, without phonons or spin–orbit coupling", "program": "dft", "known_error": "In our tests on 44 magnetic insulators of 3d metals, HSE06 missed the measured gap, mostly an edge of absorption, by 0.7 eV on average, and was usually too wide."}, "notes": ["Excitations within a partly filled d shell can absorb light far below this gap.", "The remaining notes are on the crystal's structure and ground state.", "r²SCAN+U can choose the wrong magnetic order, or give one to a crystal that really has none."], "structure": {"cell": {"a": 5.321, "c": 14.316}, "sites": [["Mn", "4d", "1/3", "2/3", 0.0182], ["Mn", "4d", "1/3", "2/3", 0.3022], ["Nb", "4c", 0, 0, 0.1423], ["O", "6f", 0.2782, 0, 0.25], ["O", "12g", 0.0271, 0.336, 0.9142]], "relaxed_in": "r²SCAN+U (U = 1.7 eV on Mn)", "starting_structure": "a measured one from the Crystallography Open Database"}, "values": {"band_gap_eV": 3.52, "gap_type": "direct", "valence_top_at": "Γ", "conduction_bottom_at": "Γ", "least_direct_gap_eV": 3.52, "sizes_of_the_largest_moments_within_atomic_spheres_μB": {"Mn": 4.21}}, "measured": ["Measured: ordered moment 5 μB (for Mn, approximate, neutron diffraction).", "Measured: ordered moment 5 μB (trigonal, for Mn, 4.2 K)."], "ground_state": {"method": "r²SCAN+U", "program": "dft", "energy_above_hull_meV_per_atom": 0, "band_gap_eV": 2.57, "magnetic_order": "antiferromagnetic"}, "run_times": {"this_property": ["HSE06 single point with band energies (30 atoms, 36 k-points, bands at 2 k-points, spin-polarised): 2.8 min on 16 vCPUs (AMD EPYC)."]}}